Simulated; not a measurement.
{"formula": "LaAu2Al5", "space_group": "Immm", "property": "Bader charges", "method": {"name": "r²SCAN, with Bader's analysis of the density", "program": "our DFT code", "known_error": "In our tests on over 100 crystals, our DFT code's and VASP's mean charges of an element differed by 0.01 e in the median, and by about 0.3 e at most, in perchlorates, where our DFT code's match a calculation with all the electrons."}, "notes": ["A Bader charge is not an oxidation state: in a salt it's usually smaller, and in an alloy it also counts how the atoms share the space.", "Our own script averages the atoms' charges, and gives any maximum of the density on a bond between two like atoms of a non-metal or metalloid to those atoms.", "Electrons between the atoms, as in an electride, count as an atom's unless the density has a maximum there.", "The values leave out spin–orbit coupling."], "values": {"mean_charges_e": {"La": 1.53, "Au": -3.42, "Al": 1.06}, "mean_basin_volumes_Å3": {"La": 22.8, "Au": 35.2, "Al": 12.2}}, "structure": {"cell": {"a": 4.19, "b": 7.347, "c": 10.02}, "sites": [["La", "2a", 0, 0, 0], ["Au", "4j", 0.5, 0, 0.2505], ["Al", "2d", 0.5, 0, 0.5], ["Al", "8l", 0, 0.186, 0.3578]], "relaxed_in": "r²SCAN", "starting_structure": "a calculated one from the Alexandria database"}, "ground_state": {"method": "r²SCAN", "program": "our DFT code", "energy_above_hull_meV_per_atom": 68, "magnetic_order": "none"}, "run_times": {"this_property": ["Our DFT code, r²SCAN single point with Bader charges (8 atoms, 576 k-points): 25 s on 4 vCPUs (AMD EPYC)."]}}